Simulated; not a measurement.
{"formula": "Zn2Ti3O8", "space_group": "P4_332", "property": "band gap under pressure", "method": {"name": "r²SCAN, from cells of slightly less and more volume with the shape and atoms relaxed, at 0 K", "program": "dft", "known_error": "In our tests of r²SCAN on nine mostly stiff crystals without moments, the gap's dE/d ln V was on average 1.0 eV from the measured one and its dE/dP 7 meV per GPa, though a soft crystal's error per GPa can be many times that."}, "notes": ["The remaining notes are on the crystal's structure and ground state.", "In a wide-gap oxide of Ti, V, Nb, Ta, Mo or W, the gap in r²SCAN is typically 0 to 15% below the measured edge of absorption, by our tests."], "caution": "Some of these results are doubtful; see the notes after them.", "values": {"gap_slope_with_pressure_meV_per_GPa": 6.5, "gap_slope_with_log_volume_eV": -0.91, "least_direct_gap_slope_with_log_volume_eV": -0.86, "hydrostatic_bulk_modulus_GPa": 140}, "structure": {"cell": {"a": 8.376}, "sites": [["Zn", "8c", 0.2566, 0.2566, 0.2566], ["Ti", "12d", 0.125, 0.3628, 0.8872], ["O", "8c", 0.3917, 0.3917, 0.3917], ["O", "24e", 0.1071, 0.1397, 0.3912]], "relaxed_in": "r²SCAN", "starting_structure": "a calculated one from the Open Quantum Materials Database"}, "ground_state": {"method": "r²SCAN", "program": "dft", "energy_above_hull_meV_per_atom": 0, "band_gap_eV": 3.13, "magnetic_order": "none"}, "notes_on_the_results": {"notes": ["With 2% less and more volume (steps of 0.02 in ln V), and the shape and atoms relaxed, the pressure changes by +2.88 and −2.72 GPa, which is a bulk modulus of 140 GPa.", "The r²SCAN gap changes by +20 meV when squeezed and by −16 meV when stretched, so dE/d ln V is −0.91 eV and dE/dP is 6.5 meV per GPa.", "The least direct gap changes by +19 meV when squeezed and by −15 meV when stretched, so its dE/d ln V is −0.86 eV and its dE/dP is 6.2 meV per GPa.", "A slope of under 1 eV in the volume is within the method's error, so even its sign is unsure.", "The remaining notes are on the crystal's structure and ground state.", "Learned potentials relaxed some other structures of this formula and put them higher, and DFT didn't calculate them, so one may still be lower."]}, "run_times": {"this_property": ["r²SCAN relaxation in a fixed cell, 3 runs (52 atoms, 5×5×5 k-mesh): from 52 s (4 steps) to 4.0 min (6 steps) on 16 vCPUs, summing to 6.3 min.", "r²SCAN single point with band energies, 3 runs (52 atoms, 3×3×3 k-mesh, bands at 7 k-points): 14 to 17 s each on 16 vCPUs (AMD EPYC), summing to 47 s.", "Together these used 1.9 vCPU-hours."]}}